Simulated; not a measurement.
{"formula": "Ca2Mn(PO4)2·2H2O", "space_group": "P-1", "property": "infrared spectrum", "method": {"name": "r²SCAN+U (U = 1.7 eV on Mn), from the harmonic vibrations at Γ and the Born charges, with those charges from Berry phases, and with the electronic permittivity in HSE06", "program": "dft", "known_error": "In our tests of r²SCAN on 200 measured infrared and Raman lines of 41 crystals, half of the frequencies were within 1.6% and nine in ten within 7%, soft ones worst, but no intensity was compared with a measurement; none of those tests was on a magnet."}, "notes": ["In our tests HSE06's electronic permittivity was 5% below the measured one in MnO, and 7 to 25% below PBEsol+U's in four oxides.", "By symmetry, the optical modes are 27Ag, seen in Raman spectra alone; and 27Au, seen in infrared spectra alone.", "Only a few kinds of bond are examined in naming a mode's motion, so it may also stretch others.", "The lines are at their harmonic, transverse frequencies. Stability away from Γ wasn't calculated. Intensities are areas, averaged over directions and for a mole of the formula as it's written. A relative one has the largest as 100, and is null where symmetry forbids the line. Only the main shares of the kinetic energy are given.", "Harmonic stretches of bonds to H lie several per cent above the real ones.", "The remaining notes are on the crystal's structure and ground state.", "In our tests on oxides of divalent Mn or Ni, the gap in r²SCAN with a U was mostly too narrow, by up to 1.8 eV.", "r²SCAN+U can choose the wrong magnetic order, or give one to a crystal that really has none."], "values": {"infrared_active_lines": 27, "strongest_line_cm-1": 3068, "its_intensity_km_per_mol": 4611, "total_intensity_km_per_mol": 17942, "highest_polar_longitudinal_frequency_cm-1": 3295, "lines": [{"frequency_cm-1": 106, "symmetry": "Ag", "relative_intensity": null, "raman_active": true, "kinetic_energy": "O 50%, Ca 32%, P 17%"}, {"frequency_cm-1": 108, "symmetry": "Au", "relative_intensity": 0, "raman_active": false, "kinetic_energy": "Mn 42%, O 32%, Ca 24%"}, {"frequency_cm-1": 147, "symmetry": "Au", "relative_intensity": 3, "raman_active": false, "kinetic_energy": "Mn 46%, O 46%"}, {"frequency_cm-1": 147, "symmetry": "Ag", "relative_intensity": null, "raman_active": true, "kinetic_energy": "O 40%, Ca 40%, P 20%"}, {"frequency_cm-1": 169, "symmetry": "Au", "relative_intensity": 4, "raman_active": false, "kinetic_energy": "Mn 62%, O 27%"}, {"frequency_cm-1": 178, "symmetry": "Ag", "relative_intensity": null, "raman_active": true, "kinetic_energy": "O 70%, P 20%"}, {"frequency_cm-1": 185, "symmetry": "Ag", "relative_intensity": null, "raman_active": true, "kinetic_energy": "Ca 54%, O 39%"}, {"frequency_cm-1": 193, "symmetry": "Au", "relative_intensity": 5, "raman_active": false, "kinetic_energy": "O 52%, Ca 23%, Mn 19%"}, {"frequency_cm-1": 203, "symmetry": "Ag", "relative_intensity": null, "raman_active": true, "kinetic_energy": "O 54%, Ca 35%"}, {"frequency_cm-1": 205, "symmetry": "Au", "relative_intensity": 3, "raman_active": false, "kinetic_energy": "O 47%, Ca 43%"}, {"frequency_cm-1": 222, "symmetry": "Ag", "relative_intensity": null, "raman_active": true, "kinetic_energy": "O 57%, Ca 35%"}, {"frequency_cm-1": 227, "symmetry": "Au", "relative_intensity": 0, "raman_active": false, "kinetic_energy": "O 74%, Mn 16%", "motion": "turns PO₄ groups"}, {"frequency_cm-1": 230, "symmetry": "Au", "relative_intensity": 8, "raman_active": false, "kinetic_energy": "O 61%, Ca 30%"}, {"frequency_cm-1": 238, "symmetry": "Ag", "relative_intensity": null, "raman_active": true, "kinetic_energy": "O 73%, Ca 20%"}, {"frequency_cm-1": 241, "symmetry": "Ag", "relative_intensity": null, "raman_active": true, "kinetic_energy": "O 82%", "motion": "turns PO₄ groups"}, {"frequency_cm-1": 249, "symmetry": "Au", "relative_intensity": 7, "raman_active": false, "kinetic_energy": "Ca 44%, O 38%"}, {"frequency_cm-1": 255, "symmetry": "Ag", "relative_intensity": null, "raman_active": true, "kinetic_energy": "O 62%, Ca 29%"}, {"frequency_cm-1": 259, "symmetry": "Au", "relative_intensity": 13, "raman_active": false, "kinetic_energy": "O 52%, Mn 21%"}, {"frequency_cm-1": 281, "symmetry": "Au", "relative_intensity": 1, "raman_active": false, "kinetic_energy": "O 79%"}, {"frequency_cm-1": 290, "symmetry": "Ag", "relative_intensity": null, "raman_active": true, "kinetic_energy": "O 87%"}, {"frequency_cm-1": 312, "symmetry": "Ag", "relative_intensity": null, "raman_active": true, "kinetic_energy": "O 75%, Ca 21%", "motion": "shifts H₂O groups"}, {"frequency_cm-1": 312, "symmetry": "Au", "relative_intensity": 6, "raman_active": false, "kinetic_energy": "O 66%, Ca 24%"}, {"frequency_cm-1": 371, "symmetry": "Ag", "relative_intensity": null, "raman_active": true, "kinetic_energy": "O 85%", "motion": "shifts H₂O groups"}, {"frequency_cm-1": 378, "symmetry": "Au", "relative_intensity": 0, "raman_active": false, "kinetic_energy": "O 79%", "motion": "shifts H₂O groups"}, {"frequency_cm-1": 422, "symmetry": "Ag", "relative_intensity": null, "raman_active": true, "kinetic_energy": "O 95%", "motion": "bends PO₄ groups"}, {"frequency_cm-1": 436, "symmetry": "Ag", "relative_intensity": null, "raman_active": true, "kinetic_energy": "O 98%", "motion": "bends PO₄ groups"}, {"frequency_cm-1": 438, "symmetry": "Au", "relative_intensity": 0, "raman_active": false, "kinetic_energy": "O 99%", "motion": "bends PO₄ groups"}, {"frequency_cm-1": 479, "symmetry": "Au", "relative_intensity": 0, "raman_active": false, "kinetic_energy": "O 92%", "motion": "bends PO₄ groups"}, {"frequency_cm-1": 536, "symmetry": "Au", "relative_intensity": 11, "raman_active": false, "kinetic_energy": "O 75%, P 22%", "motion": "bends PO₄ groups"}, {"frequency_cm-1": 548, "symmetry": "Ag", "relative_intensity": null, "raman_active": true, "kinetic_energy": "O 74%, P 22%", "motion": "bends PO₄ groups"}, {"frequency_cm-1": 555, "symmetry": "Au", "relative_intensity": 5, "raman_active": false, "kinetic_energy": "O 72%, P 25%", "motion": "bends PO₄ groups"}, {"frequency_cm-1": 578, "symmetry": "Ag", "relative_intensity": null, "raman_active": true, "kinetic_energy": "O 80%, P 18%", "motion": "bends PO₄ groups"}, {"frequency_cm-1": 579, "symmetry": "Au", "relative_intensity": 9, "raman_active": false, "kinetic_energy": "O 70%, P 25%", "motion": "bends PO₄ groups"}, {"frequency_cm-1": 597, "symmetry": "Ag", "relative_intensity": null, "raman_active": true, "kinetic_energy": "O 77%, P 22%", "motion": "bends PO₄ groups"}, {"frequency_cm-1": 787, "symmetry": "Au", "relative_intensity": 10, "raman_active": false, "kinetic_energy": "H 94%", "motion": "turns H₂O groups"}, {"frequency_cm-1": 800, "symmetry": "Ag", "relative_intensity": null, "raman_active": true, "kinetic_energy": "H 92%", "motion": "turns H₂O groups"}, {"frequency_cm-1": 837, "symmetry": "Au", "relative_intensity": 14, "raman_active": false, "kinetic_energy": "H 89%", "motion": "turns H₂O groups"}, {"frequency_cm-1": 838, "symmetry": "Ag", "relative_intensity": null, "raman_active": true, "kinetic_energy": "H 87%", "motion": "turns H₂O groups"}, {"frequency_cm-1": 910, "symmetry": "Au", "relative_intensity": 5, "raman_active": false, "kinetic_energy": "O 57%, H 41%", "motion": "stretches P–O"}, {"frequency_cm-1": 926, "symmetry": "Ag", "relative_intensity": null, "raman_active": true, "kinetic_energy": "O 90%", "motion": "stretches P–O symmetrically"}, {"frequency_cm-1": 941, "symmetry": "Au", "relative_intensity": 9, "raman_active": false, "kinetic_energy": "O 46%, H 45%"}, {"frequency_cm-1": 961, "symmetry": "Au", "relative_intensity": 29, "raman_active": false, "kinetic_energy": "O 59%, P 36%", "motion": "stretches P–O antisymmetrically"}, {"frequency_cm-1": 971, "symmetry": "Ag", "relative_intensity": null, "raman_active": true, "kinetic_energy": "O 55%, P 42%", "motion": "stretches P–O antisymmetrically"}, {"frequency_cm-1": 981, "symmetry": "Au", "relative_intensity": 37, "raman_active": false, "kinetic_energy": "O 53%, P 42%", "motion": "stretches P–O antisymmetrically"}, {"frequency_cm-1": 987, "symmetry": "Ag", "relative_intensity": null, "raman_active": true, "kinetic_energy": "H 75%, O 20%", "motion": "turns H₂O groups"}, {"frequency_cm-1": 1024, "symmetry": "Ag", "relative_intensity": null, "raman_active": true, "kinetic_energy": "O 48%, P 39%", "motion": "stretches P–O antisymmetrically"}, {"frequency_cm-1": 1085, "symmetry": "Au", "relative_intensity": 28, "raman_active": false, "kinetic_energy": "O 56%, P 42%", "motion": "stretches P–O antisymmetrically"}, {"frequency_cm-1": 1103, "symmetry": "Ag", "relative_intensity": null, "raman_active": true, "kinetic_energy": "O 53%, P 42%", "motion": "stretches P–O antisymmetrically"}, {"frequency_cm-1": 1676, "symmetry": "Ag", "relative_intensity": null, "raman_active": true, "kinetic_energy": "H 93%", "motion": "bends H₂O groups"}, {"frequency_cm-1": 1684, "symmetry": "Au", "relative_intensity": 8, "raman_active": false, "kinetic_energy": "H 94%", "motion": "bends H₂O groups"}, {"frequency_cm-1": 3045, "symmetry": "Ag", "relative_intensity": null, "raman_active": true, "kinetic_energy": "H 93%", "motion": "stretches O–H"}, {"frequency_cm-1": 3068, "symmetry": "Au", "relative_intensity": 100, "raman_active": false, "kinetic_energy": "H 93%", "motion": "stretches O–H"}, {"frequency_cm-1": 3243, "symmetry": "Ag", "relative_intensity": null, "raman_active": true, "kinetic_energy": "H 94%", "motion": "stretches O–H"}, {"frequency_cm-1": 3244, "symmetry": "Au", "relative_intensity": 71, "raman_active": false, "kinetic_energy": "H 94%", "motion": "stretches O–H"}]}, "structure": {"cell": {"a": 5.506, "b": 5.793, "c": 6.558, "alpha": 90.2, "beta": 102.48, "gamma": 108.78}, "sites": [["Ca", "2i", 0.3354, 0.602, 0.2327], ["Mn", "1a", 0, 0, 0], ["H", "2i", 0.0801, 0.282, 0.6569], ["H", "2i", 0.1901, 0.929, 0.4361], ["P", "2i", 0.3514, 0.7529, 0.7672], ["O", "2i", 0.0684, 0.8426, 0.302], ["O", "2i", 0.1207, 0.6922, 0.8814], ["O", "2i", 0.3033, 0.5434, 0.5997], ["O", "2i", 0.3851, 0.9967, 0.6721], ["O", "2i", 0.3974, 0.2472, 0.0686]], "relaxed_in": "r²SCAN+U (U = 1.7 eV on Mn)", "starting_structure": "a calculated one from the Materials Project"}, "ground_state": {"method": "r²SCAN+U", "program": "dft", "energy_above_hull_meV_per_atom": 0, "magnetic_order": "antiferromagnetic"}, "notes_on_the_results": {"notes": ["The Born charges, as means over directions and each element's atoms, are 2.42 for Ca, 2.42 for Mn, 0.71 for H, 3.32 for P and −1.67 for O. A line's dipole needn't follow from the mean Born charges, since their principal values run from 0.27 to 1.54 for H and from −2.55 to −1.03 for O."]}, "run_times": {"this_property": ["r²SCAN+U finite-difference Γ-point phonons with their ground state (38 atoms, 24 k-points, spin-polarised): 13 min on 16 vCPUs (AMD EPYC).", "r²SCAN+U single point with Berry-phase polarisation, 58 runs (38 atoms, 48 k-points, spin-polarised): 14 to 53 s each on 16 vCPUs, summing to 32 min.", "HSE06 single point (38 atoms, 12 k-points, spin-polarised): 33 s on 16 vCPUs (AMD EPYC).", "HSE06 DFPT permittivity and Born charges with their ground state (38 atoms, 12 k-points, further k-points of its own for the field's response, spin-polarised): 4.8 min on 32 vCPUs (AMD EPYC).", "Together these used 15 vCPU-hours."]}}